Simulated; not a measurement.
{"formula": "Sc6InAs2Te3", "space_group": "C2/m", "property": "optical response and colour of a metal", "method": {"name": "r²SCAN", "program": "dft", "known_error": "In our tests on 21 metals, its reflectance near 633 nm missed the measured one by 4 percentage points in the median, but by 19 to 28 in copper, TiN and AuAl₂, and in an earlier test by 38 in VN."}, "notes": ["The spectrum is that of independent particles, without local fields or spin–orbit coupling. The free electrons' damping isn't calculated, but taken as 0.1 eV. The transitions between bands are smeared by 0.1 eV, and their lifetimes, which would smooth peaks and dips, are left out.", "A reflectance is a flat surface's at normal incidence, and the colour is that of its mirror reflection in daylight. They and ε are means over polarisations. The film is free-standing and has that mean ε, and the sunlight is AM1.5G. The sphere is far smaller than the wavelength, and a value for a range is a mean over photon energy. The dip is the lowest clear local minimum from 390 to 750 nm, and its place is only rough.", "The lowest plasmon is taken as the first energy at which ε₁ rises through zero with an ε₂ under 2, or under 5 if that zero is sharp. The strongest peak of energy loss can lie far higher. Over 8 eV ε₁ often grazes zero, so the plasmon can be many eV wide, and another zero could have counted. Its energy hasn't been tested against measurement."], "values": {"unscreened_plasma_energy_of_free_electrons_eV": 2.66, "least_unscreened_plasma_energy_over_polarisations_eV": 2.13, "polarisation_of_plasmon_and_onset": "in the direction in which the crystal conducts best", "lowest_plasmon_eV": 16.3, "interband_onset_eV": null, "reflectance_percent": {"450 nm": 36, "550 nm": 34, "633 nm": 36, "650 nm": 36}, "permittivity_at_633_nm": {"ε1": 3.9, "ε2": 9.4}, "dip_in_reflectance": {"wavelength_nm": 560, "reflectance_percent": 34}, "interband_ε2": {"0.5 eV": 25, "0.75 eV": 18, "1 eV": 16, "1.25 eV": 16, "1.5 eV": 13, "2 eV": 9.1, "3 eV": 10, "5 eV": 8.9}, "colour_CIELAB": {"L*": 65, "a*": 2, "b*": -2, "C*": 3}, "sunlight_absorbed_by_an_opaque_piece_percent": 58, "daylight_through_a_10_nm_film_percent": 44, "width_of_hyperbolic_range_eV": 0.0, "absorption_of_a_small_sphere_in_water_um2_per_um3": {"400 to 700 nm": 15, "700 to 1350 nm": 8.6}, "mean_interband_ε2_from_800_to_2500_nm": 17}, "structure": {"cell": {"a": 17.794, "b": 4, "c": 8.265, "beta": 103.85}, "sites": [["Sc", "4i", 0.1658, 0, 0.1091], ["Sc", "4i", 0.1757, 0, 0.5663], ["Sc", "4i", 0.4913, 0, 0.7488], ["In", "2a", 0, 0, 0], ["As", "4i", 0.3319, 0, 0.662], ["Te", "2c", 0, 0, 0.5], ["Te", "4i", 0.3345, 0, 0.1675]], "relaxed_in": "r²SCAN", "starting_structure": "a calculated one from the Alexandria database"}, "ground_state": {"method": "r²SCAN", "program": "dft", "energy_above_hull_meV_per_atom": 84, "magnetic_order": "none"}, "notes_on_the_results": {"notes": ["The free electrons' plasma energy is 2.66 eV (2.9 along b, 2.9 at 34° from a and 2.1 at 20° from c). The plasmon is given for light polarised in the direction in which the crystal conducts best. That polarisation's ε₁ first rises through zero at 1.39 eV, but with an ε₂ of 9.9 that is too damped to count as a plasmon. The lowest zero that is sharp, or has little loss, is the plasmon at 16.30 eV.", "For light polarised in the direction in which the crystal conducts best, the ε₂ of the transitions between bands is already over 1 at 0.3 eV, the lowest energy that is looked at, so no onset is given. A clear window, in which it stays under 1 just above the plasmon, is looked for only where the plasmon lies under 5 eV.", "At 633 nm, depending on the polarisation, the reflectance runs from 33 to 40%, a contrast of 6 points by the unrounded values.", "The absorption of a small sphere of it in water has no strong, clear peak between 0.5 and 5 eV, but rises to 54 μm² per μm³ by 5 eV. The sphere's plasmon needs ε₁ near −3.5 and a small ε₂.", "From 5.10 eV to 6.47 eV, ε₁ is negative for one polarisation and positive for another, and that is the widest of several such stretches. But to count as hyperbolic it has to be larger in size than ε₂ in both, and no such range is 0.05 eV wide. Within that stretch it comes nearest at 5.40 eV, where ε is −1.5 + 6.6i along b and 0.45 + 7.1i at 29° from a."]}, "run_times": {"this_property": ["r²SCAN single point with independent-particle optics (12 atoms, 240 k-points, 120-point k-mesh for the optics, 190 bands, k·p interpolation between the k-points): 67 s on 16 vCPUs (Intel Xeon)."]}}